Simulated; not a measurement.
{"formula": "TeSe3O9", "space_group": "Cc", "property": "relaxed structure and formation energy", "method": {"name": "r²SCAN", "program": "dft", "known_error": "On oxides and halides in our tests, it missed measured formation enthalpies by 0.07 eV per atom and volumes by 1% on average. Its competing phases and elements may have used any of our builds. Put on one zero, their energies agreed within 0.13 meV per atom in nine of ten, but about one magnetic run in fifty ended in another state."}, "notes": ["The values with spin–orbit coupling rest on a further run, with no atom moved. All the others leave it out.", "The hull is built from a list of measured and predicted phases of these elements, in the same method. Most of those were relaxed by a learned potential and then loosely by DFT, which in a few left the potential's cell as it was.", "A label such as Se1 counts that element's sites, in the structure's order.", "Our list of phases has no other structure of this formula, so none was compared.", "The gap in r²SCAN is typically 20 to 30% too narrow, by our tests."], "caution": "Some of these results are doubtful; see the notes after them.", "structure": {"cell": {"a": 12.935, "b": 8.326, "c": 10.275, "beta": 135.71}, "sites": [["Te", "4a", 0, -0.0566, 0], ["Se", "4a", 0.074, 0.2531, 0.8427], ["Se", "4a", 0.1565, 0.2922, 0.2462], ["Se", "4a", 0.3238, 0.1433, 0.6599], ["O", "4a", 0.0299, 0.4193, 0.1717], ["O", "4a", 0.0587, 0.1014, 0.1817], ["O", "4a", 0.1019, 0.0631, 0.9497], ["O", "4a", 0.2004, 0.1573, 0.6852], ["O", "4a", 0.2494, 0.2951, 0.4947], ["O", "4a", 0.3125, 0.4926, 0.3046], ["O", "4a", 0.4665, 0.2447, 0.857], ["O", "4a", 0.4593, 0.1585, 0.3363], ["O", "4a", 0.451, 0.308, 0.1063]], "relaxed_in": "r²SCAN", "before_relaxation": {"source": "a calculated one from the Alexandria database", "space_group": "Cc", "cell": {"a": 12.587, "b": 9.295, "c": 10.022, "beta": 127.46}, "sites": [["Te", "4a", 0, 0.0038, 0], ["Se", "4a", 0.025, 0.2548, 0.7562], ["Se", "4a", 0.1768, 0.3067, 0.23], ["Se", "4a", 0.2948, 0.1298, 0.5858], ["O", "4a", 0.0573, 0.4229, 0.1634], ["O", "4a", 0.0739, 0.12, 0.1933], ["O", "4a", 0.0915, 0.1295, 0.9325], ["O", "4a", 0.1311, 0.1417, 0.5628], ["O", "4a", 0.2573, 0.2927, 0.4578], ["O", "4a", 0.3315, 0.4727, 0.3005], ["O", "4a", 0.3892, 0.2004, 0.7712], ["O", "4a", 0.4029, 0.1598, 0.2374], ["O", "4a", 0.4263, 0.3705, 0.0801]]}}, "values": {"formation_energy_eV_per_atom": -0.679, "energy_above_hull_meV_per_atom": 96, "cohesive_energy_eV_per_atom": 3.4, "band_gap_eV": 2.68, "gap_is_direct": false, "least_direct_gap_eV": 2.73, "density_g_per_cm3": 4.37, "volume_Å3_per_atom": 14.86, "magnetic_order": "none", "formation_energy_with_spin_orbit_eV_per_atom": -0.672, "band_gap_with_spin_orbit_eV": 2.69, "least_direct_gap_with_spin_orbit_eV": 2.73, "dimensions_of_bonding": 3, "is_polar": true, "nearest_neighbours_Å": {"Se–O": 1.61, "Te–O": 1.8}, "neighbours": {"Te": "6 O at 1.80 to 2.04 Å [TeO₆ octahedron, uneven bonds, angles 79 to 100°]", "Se1 and Se3": "3 O at 1.61 to 1.81 Å [SeO₃ trigonal pyramid]", "Se2": "3 O (1 at 1.61, 1 at 1.83 and 1 at 1.89 Å) [SeO₃ trigonal pyramid]", "O1 and O8": "1 Se at 1.61 Å", "O2, O3, O4, O7 and O9": "1 Se at 1.69 to 1.83 Å and 1 Te at 1.94 to 2.04 Å (Se–O–Te 121 to 139°)", "O5": "2 Se at 1.75 and 1.89 Å (133° apart)", "O6": "1 Te at 1.80 Å"}, "lowest_mixture_of_other_formulas": [{"formula": "SeO2", "space_group": "P4_2/mbc", "share_of_atoms": 0.692, "formation_energy_eV_per_atom": -0.705, "structure_is_from": "the Materials Project"}, {"formula": "TeO3", "space_group": "R-3c", "share_of_atoms": 0.308, "formation_energy_eV_per_atom": -0.932, "structure_is_from": "the Materials Project"}], "energy_above_that_mixture_meV_per_atom": 96}, "notes_on_the_results": {"notes": ["DFT reaches this structure both by itself and after a learned potential has taken the relaxation's first steps. No distortion of lower symmetry was looked for, except any that an order of spins or orbitals brings, so the crystal may be unstable against one.", "The crystal's relaxation moved far from the starting structure.", "Through its 6 O, Te shares corners with 5 Se. Through its 3 O, Se1 shares corners with 2 Te. Through its 3 O, Se2 shares corners with 1 Te and 1 Se (Se–O–Se 133°). Through its 3 O, Se3 shares corners with 2 Te and 1 Se (Se–O–Se 133°).", "The formation energy is relative to trigonal Te, trigonal Se and O₂ molecules.", "No moments survive from a start with parallel spins.", "The band gap is indirect, from the zone-boundary point k = (1, 0, −1) to Γ. The least direct gap lies at Γ. Here k is in the reciprocal axes of the conventional cell."]}, "run_times": {"relaxation_and_ground_state": ["The learned potential PET-MAD, first guess at the structure, which DFT may not use (26 atoms): 17 s on 4 vCPUs (Intel Xeon).", "r²SCAN single point, 3 runs (26 atoms): from 35 s (3×3×3 k-mesh, spin-polarised) to 60 s (100 k-points) on 4 vCPUs, summing to 2.2 min.", "r²SCAN single point (26 atoms, 24 k-points, spin-polarised): 10 s on 16 vCPUs (AMD EPYC).", "r²SCAN relaxation, 3 runs (26 atoms): from 11 s (16 k-points, 2 steps) to 2.4 min (16 k-points, 17 steps) on 4 vCPUs, summing to 3.3 min.", "r²SCAN single point with band energies (26 atoms, 3×3×3 k-mesh, bands at 67 k-points): 3 s on one H100 GPU.", "r²SCAN single point with band energies (26 atoms, 3×3×3 k-mesh, bands at 18 k-points): 23 s on 4 vCPUs (Intel Xeon 6975P-C).", "r²SCAN+SOC single point with band energies (26 atoms, 16 k-points, bands at 11 k-points): 19 s on 16 vCPUs (AMD EPYC).", "Together these used 32 vCPU-minutes and 3 s of an H100."]}}